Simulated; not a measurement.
{"formula": "RbLi6(BO3)2F", "space_group": "Pnma", "property": "orbital make-up of the electronic states", "method": {"name": "r²SCAN, with Löwdin's projections of the states", "program": "our DFT code", "known_error": "In our tests on 61 crystals, our DFT code and VASP agreed within 0.05 eV on a centre and 1 point on a share nine times in ten, but another choice of orbitals often changes a share by 10 to 60% of itself, and typically moves a centre by 0.1 eV, or by 0.3 for an early metal's d and 0.7 for a metal's p."}, "notes": ["Our DFT code projects the states on free atoms' orbitals, made orthogonal by Löwdin's method, and our own script averages over energy, so counts and shares are approximate.", "A shell's centre is the mean energy of the middle 80% of its filled states, over all its element's atoms, and its marks are the means around their 10% and 90% points. Its count includes its share of the bonds, so a formally empty shell has one too.", "What a shell has below the lowest energy that is counted, as in the 2s bands of N, O and F, is left out, so its count can be short.", "Energies are from the valence-band top, and states are counted down to −12 eV, or −17 for Rb 4p. A shell may have gaps between its marks, so its centre is a mean and needn't be a level. Weight in a distant band can pull a mark far out, and the centre too.", "The shares of the highest filled and the lowest empty state are means over any states that are degenerate with them. Those within 0.3 eV can differ, since a flatter band nearby can outweigh that state.", "These states are calculated without spin–orbit coupling, which would split Rb 4p.", "The remaining notes are on the crystal's structure and ground state.", "The gap in r²SCAN is typically 20 to 30% too narrow, by our tests."], "caution": "Some of these results are doubtful; see the notes after them.", "structure": {"cell": {"a": 8.427, "b": 15.972, "c": 5.08}, "sites": [["Rb", "4c", 0.1245, 0.25, 0.1127], ["Li", "8d", 0.0729, 0.0579, 0.8636], ["Li", "8d", 0.2001, 0.0372, 0.2981], ["Li", "8d", 0.2135, 0.6391, 0.1176], ["B", "8d", 0.0704, 0.587, 0.5946], ["O", "8d", 0.071, 0.1055, 0.5229], ["O", "8d", 0.0776, 0.5713, 0.8642], ["O", "8d", 0.2096, 0.5773, 0.4518], ["F", "4c", 0.3171, 0.25, 0.5907]], "relaxed_in": "r²SCAN", "starting_structure": "a measured one from the Crystallography Open Database"}, "values": {"filled_shells": {"Rb 4p": {"electrons_per_atom": 6.0, "centre_eV": -9.34, "lower_mark_eV": -9.4, "upper_mark_eV": -9.3}, "B 2p": {"electrons_per_atom": 1.1, "centre_eV": -4.06, "lower_mark_eV": -4.7, "upper_mark_eV": -3.0}, "O 2p": {"electrons_per_atom": 5.2, "centre_eV": -2.36, "lower_mark_eV": -5.1, "upper_mark_eV": -0.5}, "F 2p": {"electrons_per_atom": 5.9, "centre_eV": -2.66, "lower_mark_eV": -3.1, "upper_mark_eV": -2.3}}, "shares_within_0.3_eV_of_the_valence_band_top_percent": {"O 2p": 98, "the rest": 2}, "shares_within_0.3_eV_of_the_conduction_band_bottom_percent": {"O 2p": 3, "B 2p": 1, "the rest": 96}, "shares_of_the_highest_filled_state_percent": {"O 2p": 99, "the rest": 1}, "shares_of_the_lowest_empty_state_percent": {"O 2p": 1, "B 2p": 1, "the rest": 98}}, "ground_state": {"method": "r²SCAN", "program": "our DFT code", "energy_above_hull_meV_per_atom": 5, "magnetic_order": "none"}, "notes_on_the_results": {"notes": ["The highest energy at which Rb 4p holds most of the states is −9.22 eV, and the next band begins 3.30 eV above that.", "The rest of the states lies in shells that aren't named, such as most elements' outer s, or in no orbital, as between the atoms. At the conduction-band bottom it is so large that the named shells are a poor description. Most metals' empty p shells aren't projected on, so their neighbours' counts and shares take in part of that weight."]}, "run_times": {"this_property": ["Our DFT code, r²SCAN single point with density of states (64 atoms, 45 k-points, 308-point k-mesh for the density of states): 1.7 min on 16 vCPUs (AMD EPYC)."]}}